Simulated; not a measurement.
{"formula": "LiYbCu2P2", "space_group": "P-3m1", "property": "surface energy and work function", "of": {"face": "(0 1 -1 1)", "terminations": ["Li, with Cu at 0.51 Å beneath it as cut", "Cu, with P at 0.79 Å beneath it as cut"]}, "method": {"name": "r²SCAN on a slab", "program": "dft", "known_error": "In our r²SCAN tests on four faces of Fe and Ni, work functions were 0.25 to 1.0 eV too low, and Fe's mean surface energy matched measurement; other magnets' are untested."}, "notes": ["The slab was started in the crystal's magnetic order, and no other was tried at the face.", "Its f electrons can settle in other orbitals than the crystal's, which isn't checked directly. In our tests that moved a metal's surface energy by about 0.1 J/m², and made an oxide's far too high.", "The surface stress is rough: in our test on one face of a metal, it went from 0.8 to 1.9 N/m with the mesh and the thickness.", "The moments are sizes, for each element's outermost atoms, however deep those lie. Each is within a sphere whose radius is about 0.4 of its atom's shortest bond, so a change in that bond at the face changes the value by that alone.", "The cut breaks 13.7 Yb–Cu (3.17 Å), 10.3 Li–Cu (2.52 Å), 10.3 Li–P (2.76 Å), 6.9 Cu–P (2.33 Å), 6.9 Yb–P (2.86 Å) and 3.4 Li–Yb (3.27 Å) bonds per nm², for the two new faces together.", "The slab's two sides differ, so its energy and stress are their means, and any pair of numbers is in the order of the terminations.", "The slab is bare and stoichiometric. A learned potential (PET-OMat) chose its cut and starting positions, from which r²SCAN relaxed it, with its middle held. A reconstruction may have been missed, and no other thickness was tried.", "The values leave out spin–orbit coupling.", "The remaining notes are on the crystal's structure and ground state.", "r²SCAN binds trivalent Yb too weakly, by about 0.6 eV for each Yb atom beyond its usual error, and divalent YbCl₂ by 0.4, in our tests against measurement. It also puts Yb's filled 4f levels too high, which narrows the gap of a compound of divalent Yb or closes it."], "caution": "The crystal's structure or ground state is in some doubt; see the notes after the results.", "values": {"mean_surface_energy_J_per_m2": 0.93, "work_function_eV": [2.98, 4.24], "mean_tensile_surface_stress_averaged_over_directions_N_per_m": 1.1, "outer_atoms_move_out_from_slab_middle_A": [{"Li": -0.04}, {"Cu": -0.4}], "moment_within_spheres_of_topmost_atoms_μB": [{"Yb": 0.35}, {"Yb": 0.33}], "their_moment_within_spheres_in_the_crystal_μB": [{"Yb": 0.36}, {"Yb": 0.36}]}, "structure": {"cell": {"a": 3.955, "c": 6.537}, "sites": [["Li", "1a", 0, 0, 0], ["Yb", "1b", 0, 0, 0.5], ["Cu", "2d", "1/3", "2/3", 0.1642], ["P", "2d", "1/3", "2/3", 0.7641]], "relaxed_in": "r²SCAN", "starting_structure": "a calculated one from the Materials Project", "slab": {"atoms": 48, "thickness_A": 12.1, "surface_cell": {"a": 7.64, "b": 7.91, "gamma": 75.0}}}, "ground_state": {"method": "r²SCAN", "program": "dft", "energy_above_hull_meV_per_atom": 0, "magnetic_order": "antiferromagnetic"}, "notes_on_the_results": {"notes": ["Another cut of this face gives 0.89 J/m².", "The remaining notes are on the crystal's structure and ground state.", "DFT often gives a metal weak moments that the real one lacks, so this one's may not be real.", "Spin–orbit coupling takes the ground state's density of states at the Fermi level from 0.69 to 0.98 per eV per atom. So large a change may come from a sharp peak, and is then unreliable.", "Spin–orbit coupling takes the ground state's largest spin moment from 0.38 to 0.23 μB."]}, "run_times": {"this_property": ["The learned potential PET-OMat, first guess at the structure, which DFT may not use (12 atoms): 9 s on 4 vCPUs (Intel Xeon).", "The learned potential PET-OMat, screening and relaxations of candidate slabs, 3 runs (at most 96 atoms): from 84 s (1 face) to 2.8 min (12 faces) on 16 vCPUs, summing to 6.4 min.", "r²SCAN relaxation in a fixed cell, 4 runs (spin-polarised, cell with vacuum): from 78 s (48 atoms, 30 k-points, 5 steps) to 11 min (48 atoms, 25 k-points, 8 steps) on 16 vCPUs, summing to 21 min.", "r²SCAN single point, 7 runs (spin-polarised): from 48 s (12 atoms, 1,232 k-points) to 19 min (48 atoms, 56 k-points, cell with vacuum) on 16 vCPUs, summing to 41 min.", "Together these used 18 vCPU-hours.", "These runs were for 4 cuts of its faces together."]}}